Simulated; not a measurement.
{"formula": "Ag2CdIBr3", "space_group": "P1", "property": "relaxed structure and formation energy", "method": {"name": "r²SCAN+rVV10", "program": "dft"}, "notes": ["A learned potential took the relaxation's first steps, and DFT finished it. No distortion of lower symmetry was looked for, except any that an order of spins or orbitals brings, so the crystal may be unstable against one.", "The values with spin–orbit coupling rest on a further run, with no atom moved. All the others leave it out.", "The hull is built from a list of measured and predicted phases of these elements, in the same method. Most of those were relaxed by a learned potential and then loosely by DFT, which in a few left the potential's cell as it was.", "In our tests the cohesive energies of 22 transition metals missed by 0.4 eV per atom on average, and a compound carries its elements' errors in proportion.", "A label such as Ag1 counts that element's sites, in the structure's order.", "Our list of phases has no other structure of this formula, so none was compared.", "r²SCAN+rVV10 puts Cu's and Ag's filled d levels too high, so such a compound's gap is typically 1 to 2 eV too narrow, and can close.", "With spin–orbit coupling a gap in r²SCAN+rVV10 is usually too narrow, so it needn't be nearer the real one than the gap without."], "values": {"formation_energy_eV_per_atom": -0.578, "energy_above_hull_meV_per_atom": 73, "cohesive_energy_eV_per_atom": 2.52, "band_gap_eV": 2.05, "gap_is_direct": true, "least_direct_gap_eV": 2.05, "density_g_per_cm3": 5.2, "volume_Å3_per_atom": 31.67, "magnetic_order": "none", "formation_energy_with_spin_orbit_eV_per_atom": -0.57, "band_gap_with_spin_orbit_eV": 1.94, "least_direct_gap_with_spin_orbit_eV": 1.94, "dimensions_of_bonding": 3, "is_polar": true, "nearest_neighbours_Å": {"Cd–Br": 2.62, "Ag–Br": 2.67, "Cd–I": 2.78}, "neighbours": {"Ag1 and Ag2": "3 Br at 2.67 to 2.72 Å and 1 I at 2.79 to 2.80 Å [AgBr₃I tetrahedron, angles 102 to 119°]", "Cd": "3 Br (2 at 2.62 and 1 at 2.63 Å) and 1 I at 2.78 Å [CdBr₃I tetrahedron, angles 105 to 113°]", "I": "1 Cd at 2.78 Å and 2 Ag at 2.79 and 2.80 Å", "Br1, Br2 and Br3": "1 Cd at 2.62 to 2.63 Å and 2 Ag at 2.67 to 2.72 Å"}, "lowest_mixture_of_other_formulas": [{"formula": "CdBr2", "space_group": "P6_3mc", "share_of_atoms": 0.429, "formation_energy_eV_per_atom": -1.048, "structure_is_from": "the Materials Project"}, {"formula": "AgBr", "space_group": "Fm-3m", "share_of_atoms": 0.286, "formation_energy_eV_per_atom": -0.436, "structure_is_from": "the Materials Project"}, {"formula": "AgI", "space_group": "P6_3mc", "share_of_atoms": 0.286, "formation_energy_eV_per_atom": -0.269, "structure_is_from": "the Materials Project"}], "energy_above_that_mixture_meV_per_atom": 73}, "structure": {"cell": {"a": 6.114, "b": 6.063, "c": 7.404, "alpha": 114.28, "beta": 114.93, "gamma": 90.18}, "sites": [["Ag", "1a", 0, 0, 0], ["Ag", "1a", 0.2512, 0.7408, 0.4913], ["Cd", "1a", 0.498, 0.5081, 0.9961], ["I", "1a", 0.642, 0.1481, 0.7129], ["Br", "1a", 0.1069, 0.6027, 0.7316], ["Br", "1a", 0.4114, 0.3689, 0.2547], ["Br", "1a", 0.8632, 0.8993, 0.2614]], "relaxed_in": "r²SCAN+rVV10", "before_relaxation": {"source": "a calculated one from the Open Quantum Materials Database", "space_group": "P1", "cell": {"a": 6.231, "b": 6.243, "c": 7.581, "alpha": 112.75, "beta": 113.29, "gamma": 91.05}, "sites": [["Ag", "1a", 0, 0, 0], ["Ag", "1a", 0.2446, 0.7467, 0.4956], ["Cd", "1a", 0.4984, 0.4994, 0.9979], ["I", "1a", 0.6327, 0.1373, 0.7245], ["Br", "1a", 0.1224, 0.6157, 0.7539], ["Br", "1a", 0.3838, 0.3745, 0.2527], ["Br", "1a", 0.858, 0.8748, 0.2519]]}}, "notes_on_the_results": {"notes": ["Through its 1 I and 3 Br, each Ag shares corners with 4 Ag (Ag–Br/I–Ag 99 to 108°) and 4 Cd. Through its 1 I and 3 Br, Cd shares corners with 8 Ag.", "The formation energy is relative to fcc Ag, hcp Cd, solid I₂ and solid Br₂.", "No moments survive from a start with parallel spins.", "The band gap is direct, at Γ."], "on_the_method": {"known_error": "On compounds with a large volume per atom in our tests, it missed measured formation enthalpies by 0.06 eV per atom and volumes by 1.7% on average. Its competing phases and elements may have used any of our builds. Put on one zero, their energies agreed within 0.13 meV per atom in nine of ten, but about one magnetic run in fifty ended in another state."}}, "run_times": {"relaxation_and_ground_state": ["The learned potential PET-MAD, first guess at the structure, which DFT may not use (7 atoms): 15 s on 4 vCPUs (AMD EPYC).", "r²SCAN+rVV10 single point, 2 runs (7 atoms): 18 s (36 k-points) and 27 s (45 k-points, spin-polarised) on 4 vCPUs (Intel Xeon).", "r²SCAN+rVV10 single point (7 atoms, 180 k-points): 11 s on 16 vCPUs (Intel Xeon).", "r²SCAN+rVV10 relaxation (7 atoms, 45 k-points, 6 steps): 12 s on 16 vCPUs (Intel Xeon).", "r²SCAN+rVV10 single point with band energies (7 atoms, 48 k-points, bands at 196 k-points): 13 s on 16 vCPUs (Intel Xeon).", "r²SCAN+rVV10 single point with band energies (7 atoms, 48 k-points, bands at 7 k-points): 18 s on 4 vCPUs (Intel Xeon).", "r²SCAN+rVV10+SOC single point with band energies, 2 runs (7 atoms, 36 k-points): 13 s (bands at 13 k-points) and 20 s (with a search for the band edges over many further k-points) on 16 vCPUs (Intel Xeon).", "Together these used 24 vCPU-minutes."]}}